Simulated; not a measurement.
{"formula": "DyCu4In", "space_group": "F-43m", "property": "orbital make-up of the electronic states", "method": {"name": "r²SCAN, with Löwdin's projections of the states", "program": "our DFT code", "known_error": "In our tests on 61 crystals, our DFT code and VASP agreed within 0.05 eV on a centre and 1 point on a share nine times in ten, but another choice of orbitals often changes a share by 10 to 60% of itself, and typically moves a centre by 0.1 eV, or by 0.3 for an early metal's d and 0.7 for a metal's p."}, "notes": ["Our DFT code projects the states on free atoms' orbitals, made orthogonal by Löwdin's method, and our own script averages over energy, so counts and shares are approximate.", "A shell's centre is the mean energy of the middle 80% of its filled states, over all its element's atoms, and its marks are the means around their 10% and 90% points. Its count includes its share of the bonds, so a formally empty shell has one too.", "Energies are from the Fermi level, and states are counted down to −12 eV, or −17 for Dy 5d, In 5s and In 5p. A shell may have gaps between its marks, so its centre is a mean and needn't be a level. Weight in a distant band can pull a mark far out, and the centre too.", "Densities of states are of both spins, and are converged to about 5%, except beside narrow peaks and in dips. Those at the Fermi level are averaged over about 0.1 eV, so beside a steep edge they take in its tail.", "The rest of the states lies in shells that aren't named, such as most elements' outer s, or in no orbital, as between the atoms. Most metals' empty p shells aren't projected on, so their neighbours' counts and shares take in part of that weight.", "The d shell of Dy is wide enough to take in part of the neighbours' states, so its weight in the filled states and at the Fermi level can be too high.", "These states are calculated without spin–orbit coupling, which would split In 5p.", "The remaining notes are on the crystal's structure and ground state.", "Dy is calculated as trivalent, with its 4f electrons held in the core, so their moment and levels are left out. Its PAW file is pslibrary's, regenerated with an added f projector that was set by agreement with VASP."], "structure": {"cell": {"a": 7.162}, "sites": [["Dy", "4a", 0, 0, 0], ["Cu", "16e", 0.6246, 0.6246, 0.6246], ["In", "4c", 0.25, 0.25, 0.25]], "relaxed_in": "r²SCAN", "starting_structure": "a calculated one from the Materials Project"}, "values": {"filled_shells": {"Dy 5d": {"electrons_per_atom": 2.5, "centre_eV": -3.12, "lower_mark_eV": -6.2, "upper_mark_eV": -0.6}, "Cu 3d": {"electrons_per_atom": 9.7, "centre_eV": -3.2, "lower_mark_eV": -4.3, "upper_mark_eV": -2.1}, "In 5s": {"electrons_per_atom": 1.2, "centre_eV": -6.3, "lower_mark_eV": -8.3, "upper_mark_eV": -2.1}, "In 5p": {"electrons_per_atom": 2.8, "centre_eV": -2.83, "lower_mark_eV": -6.1, "upper_mark_eV": -0.5}}, "states_at_the_fermi_level_per_eV_per_atom": 0.044, "mean_states_per_eV_per_atom_in_ranges_from_the_fermi_level": {"−1.5 to 0 eV": 0.44, "−0.3 to 0 eV": 0.15, "0 to 0.3 eV": 0.017, "0 to 1.5 eV": 0.31}, "shares_at_the_fermi_level_percent": {"In 5p": 37, "Dy 5d": 27, "Cu 3d": 19, "the rest": 16}, "states_at_the_fermi_level_per_eV_per_atom_of_its_element": {"Dy 5d": 0.07, "Cu 3d": 0.013, "In 5s": 0.0, "In 5p": 0.098}}, "ground_state": {"method": "r²SCAN", "program": "our DFT code", "energy_above_hull_meV_per_atom": 0, "magnetic_order_without_4f_moments": "none"}, "notes_on_the_results": {"notes": ["Within 1.5 eV of the Fermi level the density of states, per eV and atom and averaged over about 0.1 eV, is highest (0.70) at +1.20 eV. Within 1.5 eV of the Fermi level it is lowest (0.017) at +0.15 eV."]}, "run_times": {"this_property": ["Our DFT code, r²SCAN single point with density of states (6 atoms, 9×9×9 k-mesh, 16×16×16 k-mesh for the density of states): 30 s on 4 vCPUs (AMD EPYC)."]}}